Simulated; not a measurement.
{"formula": "FePt8Al2", "space_group": "C2/m", "property": "magnetic ground state among collinear orders", "method": {"name": "r²SCAN", "program": "dft", "known_error": "On metals of V to Ni other than oxides and halides in our tests, it told rightly whether a magnet has a net moment or is an antiferromagnet in 82 of 96, made strong magnets' net moments 14% too large on average, and gave moments to 13 of 22 that have no magnetic order. Its competing phases and elements may have used any of our builds. Put on one zero, their energies agreed within 0.13 meV per atom in nine of ten, but about one magnetic run in fifty ended in another state."}, "notes": ["The moments are spins alone, and a site's is that within a sphere whose radius is about 0.4 of its atom's shortest bond.", "A label such as Pt1 counts that element's sites, in the structure's order.", "The values with spin–orbit coupling rest on a further run, with no atom moved and the spins started along c. All the others leave it out.", "Moments that are too large can reverse the polarisation's sign, as they do in iron.", "r²SCAN puts the magnetic metals Cr, Fe and Co too low in energy beside many of their compounds, so one that has been made can seem unstable, most of all where that element is among its competing phases.", "In our tests r²SCAN made most magnetic metals' net moments too large, a few by over half. A weak moment can be several times too large, and even a large one may not be real."], "caution": "Some of these results are doubtful; see the notes after them.", "values": {"magnetic_order": "ferromagnetic", "kind_of_order_is_decided_in_this_method": true, "net_moment_μB_per_formula_unit": 4.05, "magnetisation_T": 0.29, "site_moments_μB": {"Fe": 3.45, "Pt1": 0.06, "Pt2": 0.14, "Pt3": 0.07, "Pt4": 0.14}, "spin_polarisation_at_fermi_level_percent": -16, "with_spin_orbit": {"sizes_of_spin_moments_μB": {"Fe": 3.44}, "net_spin_moment_μB_per_formula_unit": 3.96}, "without_it_on_the_same_k_points": {"sizes_of_spin_moments_μB": {"Fe": 3.46}, "net_spin_moment_μB_per_formula_unit": 4.06}, "list_of_orders": [{"order": "parallel spins", "energy_meV_per_magnetic_atom": 0}, {"order": "spins opposed in none of the Fe–Fe pairs at 3.99 Å, none at 6.20 Å and half at 7.18 Å", "energy_meV_per_magnetic_atom": 23}, {"order": "spins opposed in none of the Fe–Fe pairs at 3.99 Å, none at 6.20 Å and all at 7.18 Å", "energy_meV_per_magnetic_atom": 42}, {"order": "spins opposed in none of the Fe–Fe pairs at 3.99 Å, all at 6.20 Å and none at 7.18 Å", "energy_meV_per_magnetic_atom": 46}, {"order": "spins opposed in all of the Fe–Fe pairs at 3.99 Å, none at 6.20 Å and half at 7.18 Å", "energy_meV_per_magnetic_atom": 78}]}, "structure": {"cell": {"a": 13.794, "b": 3.991, "c": 6.196, "beta": 107.7}, "sites": [["Fe", "2a", 0, 0, 0], ["Pt", "4i", 0.1005, 0, 0.4603], ["Pt", "4i", 0.1768, 0, 0.9315], ["Pt", "4i", 0.3505, 0, 0.7883], ["Pt", "4i", 0.4559, 0, 0.2697], ["Al", "4i", 0.2797, 0, 0.3486]], "relaxed_in": "r²SCAN", "starting_structure": "a calculated one from the Alexandria database"}, "ground_state": {"method": "r²SCAN", "program": "dft", "energy_above_hull_meV_per_atom": 80}, "notes_on_the_results": {"notes": ["By their coarse meshes of k-points, the list's energies can be several meV off.", "The polarisation is averaged over about 0.1 eV, and is negative since it favours the minority spin.", "This is the lowest state found from eight collinear starts. The list's distances and energies, per Fe, are from rougher runs with fewer k-points, on the structure relaxed from parallel spins. With the two compared states relaxed and with the full k-points, the best other state of short period (spins opposed in none of the pairs at 3.99 Å, none at 6.20 Å and all at 7.18 Å) lies 43 meV per Fe higher. An order that turns over less often, as with two layers up and two down, or unevenly, as with one spin in four, lies closer to parallel spins, at +21 meV per Fe with the full k-points, but isn't counted as the best other state. The list leaves out further states, from +58 up."]}}